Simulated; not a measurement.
{"material": "amorphous SiO₂/largely crystalline HfO₂ with an oxide layer of 75% U and 25% Te", "family": "dipole layers between amorphous silica and largely crystalline hafnia", "design": {"dopant": "Te", "codopant": "U", "share": 75}, "added_cations_1e14_per_cm2": {"Te": 1.81, "U": 5.44}, "method": "Learned potentials made this structure. NEP89 quenched the two films, and PET-MAD relaxed them, and then, with every mass set to 25 u, melted the middle of the stack at 5000 K, held it at 3200 K for 4.5 ps, cooled it to 1400 K in 9 ps and then to 100 K, and relaxed it. r²SCAN at 500 eV (PAW, Γ point, dipole correction) then relaxed it for up to 12 steps, towards 0.12 eV/Å. Atoms tagged 0 stayed where the potentials put them, and those tagged 2 moved as one body. The undoped stacks' and crystalline oxides' values were calculated beforehand in the DFT code, with the same PAW files. A threshold shift is the vacuum step of a blank, which is the same stack with a layer of HfO₂, less this stack's.", "check_against_measurements": "This method missed its check: for six elements, differences between mean shifts were 0.32 V off, where 0.25 was allowed and predicting no change gives 0.44. That supports a large change's direction, and not its size. The other quantities are unchecked. No measured shift was compared for Te. No measured shift was compared for U.", "limits": "There is no silicon channel, gate metal or fixed charge, and the layer was put at the interface by hand. The potentials have no explicit long-range electrostatics. PET-MAD's energies favour large dipoles more than r²SCAN's do, so it probably exaggerates differences between layers. The slab's free faces can set its gap. The melt's height is fixed by an assumed volume for each oxide, which the added thickness mostly repeats.", "note": "This is one small glass. Its step scatters from glass to glass by 0.6 to 1.2 V, depending on the layer, so only the mean of many is a prediction. A state's shares are as the DFT code divides it among the atoms, and another division would give other shares.", "zero_of_the_shifts": "The blank only adds HfO₂ to HfO₂, which should shift nothing, yet its vacuum step lies 0.26 ± 0.05 V from that of the stack with no layer, for an unknown cause. So the zero of these shifts is unsure by about that much, and those from the blank were mostly more negative than the measured ones.", "threshold_shift_of_all_cells_V": {"mean": -0.305, "standard_error": 0.071, "cells": 121, "mean_from_the_stack_with_no_layer": -0.029}, "r2SCAN": {"vacuum_step_hafnia_less_silica_eV": -1.908, "slab_gap_eV": 1.683, "highest_filled_state_shares": {"O": 0.83, "Si": 0.02, "Hf": 0.0, "U": 0.15, "Te": 0.0}, "lowest_empty_state_shares": {"O": 0.13, "Si": 0.0, "Hf": 0.01, "U": 0.87, "Te": 0.0}, "threshold_shift_V": 0.289, "largest_force_left_eV_per_angstrom": 0.099, "dopants": {"Te": {"effective_coordination_number": 3.61, "oxygen_bond_angstrom": 1.972, "share_of_its_oxygens_on_Si": 0.12, "share_of_its_oxygens_on_Hf": 0.88}, "U": {"effective_coordination_number": 3.85, "oxygen_bond_angstrom": 1.952, "share_of_its_oxygens_on_Si": 0.38, "share_of_its_oxygens_on_Hf": 0.25}}, "Si_O_Si_bridges": 42, "oxygens_on_one_Si": 13, "O_O_bonds": 0}, "structure_from_the_learned_potentials": {"cell_angstrom": [10.5, 10.5, 31.0], "elements": "O O O O O O Si Si O Si Si O Si Si O O O Si O O O O O Si O Si O O O O O O Si O O Si Si Si O Si O O O O Si O O O Si O O Si Si Si O Si O O O Si O Si O O O Si O O O Si O O O Hf O Hf O O Hf O O O O O Hf Hf O O O O O O Hf O Hf O O O O Hf O O O O O O Hf Hf Hf Hf O O Hf O O O Hf Hf O O O Hf O O O Hf Hf Hf O Hf O O O Hf Hf O O Hf O O O O O Hf U O O O U O O Te O O O O O U O O U O U O O O O O O O U O O Te", "tags": "010010110101110000001111100001100101110110010101000011100010001111111111211221122212122212112112111122211112121122222122212122222121121112112111111111111111111111111111111111", "positions_angstrom": [[6.141, 8.973, 7.726], [2.89, 6.768, 19.51], [9.391, 1.949, 9.486], [10.166, 5.298, 6.68], [0.622, 7.811, 10.449], [6.963, 2.756, 8.838], [8.363, 3.186, 9.584], [1.224, 9.015, 16.912], [1.742, 6.793, 5.908], [4.483, 8.6, 10.856], [8.683, 5.002, 7.286], [8.998, 0.479, 11.612], [5.795, 5.146, 16.492], [4.138, 4.487, 13.973], [5.403, 3.307, 6.881], [3.148, 7.397, 8.085], [1.824, 9.548, 8.409], [3.17, 6.574, 6.68], [3.683, 3.306, 8.858], [4.172, 9.455, 9.475], [6.87, 6.352, 17.03], [5.07, 2.678, 19.857], [9.659, 5.884, 11.405], [3.553, 3.892, 10.43], [5.231, 7.214, 10.509], [0.199, 6.823, 6.43], [8.494, 9.266, 7.002], [4.538, 7.1, 5.952], [6.724, 8.22, 5.431], [2.761, 2.818, 11.33], [1.287, 0.081, 16.6], [7.877, 6.436, 7.065], [0.592, 8.653, 8.996], [2.822, 5.365, 10.597], [10.077, 9.801, 9.479], [9.043, 0.414, 9.99], [0.15, 7.066, 11.845], [7.021, 4.092, 13.898], [7.638, 0.006, 9.24], [8.251, 5.173, 11.546], [10.466, 2.704, 21.594], [3.407, 5.007, 6.932], [8.854, 4.558, 8.859], [9.948, 7.778, 13.153], [5.357, 8.448, 6.369], [10.373, 4.467, 14.963], [4.016, 9.436, 6.711], [2.852, 3.522, 13.861], [8.147, 7.855, 6.22], [7.968, 3.675, 6.6], [6.979, 1.038, 6.893], [7.304, 10.127, 7.714], [2.37, 2.305, 12.854], [5.696, 5.712, 10.266], [7.036, 4.523, 15.472], [4.506, 4.257, 7.847], [0.11, 7.644, 7.832], [5.345, 5.358, 8.761], [6.003, 7.239, 14.716], [3.329, 9.028, 8.159], [9.567, 7.525, 5.452], [6.842, 2.643, 7.228], [8.295, 3.591, 11.151], [10.432, 8.873, 17.963], [3.158, 7.941, 11.559], [10.013, 8.386, 14.665], [5.046, 4.376, 10.98], [8.776, 8.019, 15.685], [7.258, 5.86, 10.504], [2.884, 6.374, 11.906], [5.287, 9.52, 11.869], [0.781, 1.965, 13.062], [10.339, 3.709, 25.568], [3.224, 8.905, 19.973], [1.424, 4.915, 20.234], [10.337, 10.4, 24.042], [5.088, 9.281, 23.755], [6.84, 5.41, 21.954], [5.154, 6.723, 21.395], [5.087, 6.559, 23.556], [5.088, 4.03, 23.746], [6.835, 3.71, 25.565], [5.786, 3.98, 17.639], [8.587, 9.285, 23.749], [4.866, 1.342, 21.418], [6.837, 5.148, 24.036], [10.34, 6.516, 25.507], [10.335, 1.266, 25.519], [8.454, 10.281, 20.155], [1.586, 9.28, 23.75], [6.912, 8.001, 21.524], [3.397, 5.346, 21.894], [1.586, 7.807, 25.139], [8.128, 2.935, 13.838], [3.448, 4.102, 20.213], [8.588, 4.035, 23.753], [4.568, 6.629, 17.171], [3.198, 4.448, 18.218], [0.561, 3.283, 17.644], [6.607, 9.417, 20.113], [5.095, 1.309, 23.558], [8.587, 6.562, 23.553], [3.334, 8.956, 25.569], [6.717, 0.38, 21.814], [1.828, 2.631, 19.744], [10.454, 0.087, 21.852], [6.785, 4.125, 19.448], [1.587, 2.561, 25.144], [8.45, 6.559, 21.409], [5.087, 7.809, 25.142], [3.303, 1.722, 17.554], [2.548, 8.539, 17.746], [10.34, 5.146, 24.036], [3.338, 6.513, 25.511], [1.592, 6.557, 23.553], [10.336, 8.957, 25.566], [3.337, 10.394, 24.041], [10.355, 9.588, 19.915], [6.837, 6.516, 25.51], [6.838, 8.958, 25.568], [8.588, 1.314, 23.558], [1.645, 1.358, 21.419], [1.589, 4.028, 23.749], [3.454, 7.864, 21.706], [3.339, 3.707, 25.566], [3.338, 5.146, 24.036], [8.586, 7.812, 25.138], [5.089, 2.562, 25.14], [3.34, 1.265, 25.51], [8.702, 1.363, 21.39], [1.583, 1.308, 23.561], [3.291, 2.617, 21.714], [1.236, 8.35, 20.686], [6.838, 10.4, 24.043], [1.324, 1.453, 17.987], [4.896, 9.675, 14.624], [7.752, 2.882, 20.664], [8.588, 2.562, 25.145], [7.42, 8.668, 18.231], [10.174, 1.408, 19.374], [6.842, 1.267, 25.518], [5.119, 8.046, 19.781], [5.431, 1.612, 15.678], [1.69, 6.555, 21.438], [8.693, 7.272, 17.842], [5.179, 5.231, 20.023], [7.595, 5.315, 13.018], [8.001, 5.723, 19.56], [9.35, 3.796, 16.254], [3.341, 1.045, 13.164], [10.164, 9.968, 14.322], [0.046, 3.568, 19.769], [4.861, 0.022, 19.844], [9.869, 5.891, 17.413], [6.022, 1.622, 12.048], [5.232, 9.634, 17.251], [6.917, 1.255, 18.192], [5.765, 8.346, 16.069], [9.609, 1.827, 15.648], [3.894, 5.811, 13.064], [9.314, 1.164, 13.62], [4.476, 4.888, 15.509], [5.227, 1.595, 17.6], [1.822, 0.058, 19.618], [1.42, 6.369, 12.546], [8.332, 3.57, 17.822], [7.572, 0.266, 14.03], [9.271, 7.832, 20.026], [10.279, 5.816, 21.92], [3.278, 0.066, 21.861], [5.418, 0.566, 13.351], [5.502, 3.698, 13.533], [0.867, 8.098, 15.605], [2.761, 6.196, 17.674]]}, "structure_after_r2SCAN": {"cell_angstrom": [10.5, 10.5, 31.0], "elements": "O O O O O O Si Si O Si Si O Si Si O O O Si O O O O O Si O Si O O O O O O Si O O Si Si Si O Si O O O O Si O O O Si O O Si Si Si O Si O O O Si O Si O O O Si O O O Si O O O Hf O Hf O O Hf O O O O O Hf Hf O O O O O O Hf O Hf O O O O Hf O O O O O O Hf Hf Hf Hf O O Hf O O O Hf Hf O O O Hf O O O Hf Hf Hf O Hf O O O Hf Hf O O Hf O O O O O Hf U O O O U O O Te O O O O O U O O U O U O O O O O O O U O O Te", "tags": "010010110101110000001111100001100101110110010101000011100010001111111111211221122212122212112112111122211112121122222122212122222121121112112111111111111111111111111111111111", "positions_angstrom": [[6.141, 8.973, 7.726], [3.099, 7.026, 19.194], [9.391, 1.949, 9.486], [10.166, 5.298, 6.68], [0.658, 7.799, 10.416], [6.963, 2.756, 8.838], [8.364, 3.185, 9.568], [1.454, 9.24, 16.646], [1.742, 6.793, 5.908], [4.488, 8.621, 10.851], [8.683, 5.002, 7.286], [9.006, 0.487, 11.591], [5.886, 5.38, 16.382], [4.101, 4.548, 13.958], [5.403, 3.307, 6.881], [3.148, 7.397, 8.085], [1.824, 9.548, 8.409], [3.17, 6.574, 6.68], [3.683, 3.306, 8.858], [4.172, 9.455, 9.475], [7.202, 6.444, 16.908], [5.31, 2.973, 19.665], [9.663, 5.89, 11.392], [3.58, 3.932, 10.41], [5.254, 7.234, 10.546], [0.199, 6.823, 6.43], [8.494, 9.266, 7.002], [4.538, 7.1, 5.952], [6.724, 8.22, 5.431], [2.782, 2.894, 11.335], [1.488, 0.306, 16.328], [7.877, 6.436, 7.065], [0.592, 8.653, 8.996], [2.856, 5.414, 10.544], [10.077, 9.801, 9.479], [9.046, 0.415, 9.965], [0.176, 7.06, 11.793], [6.946, 4.146, 13.801], [7.638, 0.006, 9.24], [8.246, 5.196, 11.463], [10.675, 2.98, 21.297], [3.407, 5.007, 6.932], [8.854, 4.558, 8.859], [10.006, 7.874, 13.043], [5.357, 8.448, 6.369], [10.259, 4.62, 14.639], [4.016, 9.436, 6.711], [2.798, 3.598, 13.881], [8.147, 7.855, 6.22], [7.968, 3.675, 6.6], [6.979, 1.038, 6.893], [7.304, 10.127, 7.714], [2.378, 2.379, 12.842], [5.711, 5.738, 10.25], [7.038, 4.724, 15.312], [4.506, 4.257, 7.847], [0.11, 7.644, 7.832], [5.345, 5.358, 8.761], [6.322, 7.394, 14.534], [3.329, 9.028, 8.159], [9.567, 7.525, 5.452], [6.842, 2.643, 7.228], [8.302, 3.599, 11.132], [10.689, 9.072, 17.716], [3.156, 7.98, 11.55], [10.146, 8.525, 14.515], [5.074, 4.401, 10.975], [8.911, 8.194, 15.546], [7.288, 5.89, 10.4], [2.891, 6.406, 11.861], [5.292, 9.58, 11.836], [0.788, 2.02, 12.962], [10.549, 4.011, 25.29], [3.419, 9.174, 19.668], [1.626, 5.17, 19.988], [10.548, 10.701, 23.764], [5.298, 9.583, 23.477], [7.057, 5.682, 21.668], [5.378, 7.039, 21.111], [5.297, 6.861, 23.278], [5.298, 4.331, 23.468], [7.046, 4.012, 25.287], [5.938, 4.163, 17.491], [8.798, 9.586, 23.472], [5.063, 1.612, 21.167], [7.048, 5.45, 23.758], [10.55, 6.817, 25.23], [10.546, 1.568, 25.241], [8.689, 10.454, 19.961], [1.797, 9.581, 23.473], [7.144, 8.287, 21.171], [3.606, 5.635, 21.614], [1.797, 8.109, 24.861], [8.035, 2.97, 13.842], [3.665, 4.378, 19.951], [8.799, 4.336, 23.475], [4.926, 6.819, 16.956], [3.36, 4.716, 17.971], [0.683, 3.48, 17.296], [6.799, 9.738, 19.751], [5.305, 1.61, 23.28], [8.798, 6.863, 23.275], [3.545, 9.257, 25.292], [6.904, 0.654, 21.512], [2.025, 2.901, 19.445], [10.686, 0.359, 21.59], [6.986, 4.391, 19.246], [1.798, 2.862, 24.866], [8.67, 6.848, 21.16], [5.297, 8.11, 24.864], [3.519, 1.963, 17.327], [2.811, 8.791, 17.442], [10.55, 5.448, 23.758], [3.548, 6.814, 25.233], [1.802, 6.858, 23.275], [10.546, 9.258, 25.288], [3.548, 10.695, 23.763], [10.589, 9.856, 19.629], [7.047, 6.818, 25.232], [7.048, 9.259, 25.29], [8.799, 1.616, 23.28], [1.854, 1.616, 21.133], [1.8, 4.329, 23.471], [3.669, 8.14, 21.412], [3.549, 4.008, 25.288], [3.549, 5.447, 23.758], [8.797, 8.113, 24.86], [5.299, 2.864, 24.862], [3.55, 1.566, 25.233], [8.918, 1.598, 21.104], [1.794, 1.609, 23.283], [3.476, 2.895, 21.436], [1.473, 8.629, 20.411], [7.048, 10.701, 23.765], [1.526, 1.714, 17.686], [4.968, 9.703, 14.544], [7.97, 3.122, 20.41], [8.798, 2.863, 24.867], [7.706, 8.844, 18.019], [10.397, 1.591, 19.122], [7.052, 1.568, 25.24], [5.319, 8.356, 19.498], [5.665, 1.707, 15.558], [1.906, 6.84, 21.164], [8.958, 7.404, 17.697], [5.381, 5.538, 19.753], [7.508, 5.336, 12.886], [8.306, 5.925, 19.346], [9.384, 3.984, 16.039], [3.397, 1.159, 13.166], [10.228, 10.108, 14.195], [0.276, 3.848, 19.519], [4.995, 0.335, 19.536], [10.115, 6.021, 17.186], [6.136, 1.667, 11.966], [5.609, 9.817, 17.046], [7.091, 1.293, 18.134], [6.214, 8.588, 15.825], [9.733, 1.949, 15.409], [3.9, 5.85, 13.015], [9.316, 1.267, 13.519], [4.5, 5.037, 15.449], [5.428, 1.745, 17.475], [2.049, 0.326, 19.332], [1.428, 6.35, 12.505], [8.473, 3.696, 17.632], [7.577, 0.215, 13.99], [9.566, 8.042, 19.764], [10.5, 6.089, 21.659], [3.482, 0.349, 21.601], [5.471, 0.641, 13.268], [5.427, 3.7, 13.503], [1.045, 8.277, 15.38], [3.045, 6.45, 17.364]]}, "run_times": ["melt and quench of 2 cells with the learned potential PET-MAD, 64 runs (174 atoms): 2,227 to 6,177 s each on 4 vCPUs (AMD EPYC, Intel Xeon).", "r²SCAN relaxation, 127 runs (174 atoms): 573 to 6,241 s each on 16 vCPUs (AMD EPYC, Intel Xeon).", "HSE06 single point, 4 runs (174 atoms): 844 to 1,177 s each on 16 vCPUs (AMD EPYC)."]}